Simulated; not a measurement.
{"formula": "CdTe", "space_group": "P6_422", "property": "second-order optical susceptibility", "method": {"name": "the symmetry of the structure as r²SCAN+rVV10 relaxed it, within 0.03 Å", "program": "dft", "known_error": "It is exact for that structure, but the relaxation can lose a weak distortion, and can't find one that the starting structure's symmetry forbids."}, "notes": ["It is zero at low frequency, since the point group allows only d₁₄ = −d₂₅, which Kleinman's symmetry forbids there. At higher frequencies d₁₄ needn't be zero.", "The values leave out spin–orbit coupling.", "The remaining notes are on the crystal's structure and ground state.", "A real form can lie above another if it is made at high pressure or temperature. DFT can also misrank two forms, as r²SCAN puts rutile above anatase, and hcp Co above bcc.", "Without spin–orbit coupling, a narrow gap in r²SCAN+rVV10 of a compound of Sb, Te, Hg or Tl can be too wide as well as too narrow."], "structure": {"cell": {"a": 4.526, "c": 10.426}, "sites": [["Cd", "3c", 0.5, 0, 0], ["Te", "3d", 0.5, 0, 0.5]], "relaxed_in": "r²SCAN+rVV10", "starting_structure": "a calculated one from the Materials Project"}, "values": {"powder_d_pm_per_V": 0.0, "largest_d_with_pump_and_harmonic_polarised_alike_pm_per_V": 0.0}, "ground_state": {"method": "r²SCAN+rVV10", "program": "dft", "energy_above_hull_meV_per_atom": 72, "magnetic_order": "none"}, "notes_on_the_results": {"notes": ["The remaining notes are on the crystal's structure and ground state.", "The crystal's relaxation began in space group P3_121 with 6 atoms in the primitive cell, and ended within 0.03 Å of the higher symmetry of space group P6_422.", "The crystal lies 72 meV per atom above another structure of this formula, a measured one (COD 9008840) in space group F-43m."]}}